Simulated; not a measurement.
{"formula": "AlVO4", "space_group": "C2/m", "property": "Seebeck coefficient against doping and temperature", "of": {"carriers": "holes"}, "method": {"name": "Boltzmann equation at a constant relaxation time, on r²SCAN's bands with spin–orbit coupling", "program": "The DFT code and BoltzTraP2 26.3.1", "known_error": "In our only tests with gaps over 1 eV in r²SCAN, on three oxides and TiCoSb, whose gaps reach 2.2 eV, it fell short of all 14 measured coefficients, typically by a third."}, "notes": ["BoltzTraP2 interpolated the bands from 349 k-points that symmetry leaves distinct, and misses further points near the edges by about 2 meV.", "Each mass is that of one parabolic band with as many holes and the same conductivity or Seebeck coefficient.", "The values without an axis are for grains of all orientations side by side. In so low a symmetry the axes are the conductivity's principal ones, which are found anew at each doping and temperature.", "While one sign of carrier conducts, the coefficient depends on how the relaxation time changes with energy, and not on its length. The second set of values has scattering in proportion to the density of states, which in doped crystals missed measurements by more, nearly always falling short, and sometimes had the wrong sign.", "Doping only moves the Fermi level in the static crystal's bands, which is crude at 10²¹ per cm³. Phonon drag and polarons are left out, and whether the crystal can be so doped or so heated isn't calculated.", "The remaining notes are on the crystal's structure and ground state.", "In our tests on thirteen oxides of pentavalent V, the gap in r²SCAN was from 13% narrower than the measured one to 30% wider, and more often wider."], "caution": "Some of these results are doubtful; see the notes after them.", "structure": {"cell": {"a": 11.665, "b": 3.601, "c": 6.372, "beta": 107.87}, "sites": [["Al", "4i", 0.2053, 0, 0.3179], ["V", "4i", 0.1012, 0, 0.7386], ["O", "4i", 0.0515, 0, 0.3465], ["O", "4i", 0.1405, 0, 0.0088], ["O", "4i", 0.2616, 0, 0.6476], ["O", "4i", 0.3667, 0, 0.3027]], "relaxed_in": "r²SCAN", "starting_structure": "a calculated one from the Alexandria database"}, "values": {"net_doping_per_cm3": [1e+18, 1e+19, 1e+20, 1e+21], "seebeck_coefficient_microvolt_per_K": {"300 K": [772, 574, 376, 183], "600 K": [837, 638, 440, 243], "900 K": [875, 677, 479, 281]}, "seebeck_coefficient_with_scattering_by_density_of_states_microvolt_per_K": {"300 K": [718, 520, 326, 152], "600 K": [808, 610, 412, 218], "900 K": [853, 654, 456, 260]}, "seebeck_coefficient_by_axis_microvolt_per_K": {"best conducting": {"300 K": [780, 581, 383, 188], "600 K": [838, 640, 441, 243], "900 K": [869, 671, 472, 274]}, "second": {"300 K": [747, 549, 352, 162], "600 K": [833, 635, 437, 244], "900 K": [890, 692, 494, 299]}, "third": {"300 K": [787, 589, 391, 193], "600 K": [837, 638, 440, 240], "900 K": [874, 676, 478, 279]}}, "conductivity_over_relaxation_time_1e18_per_ohm_m_s": {"300 K": [0.0075, 0.075, 0.74, 7.1], "600 K": [0.0061, 0.061, 0.61, 5.8], "900 K": [0.0052, 0.052, 0.52, 5.0]}, "conductivity_over_relaxation_time_by_axis_1e18_per_ohm_m_s": {"best conducting": {"300 K": [0.012, 0.12, 1.2, 12], "600 K": [0.01, 0.1, 1.0, 10], "900 K": [0.0087, 0.087, 0.86, 8.4]}, "second": {"300 K": [0.0061, 0.061, 0.6, 5.2], "600 K": [0.0043, 0.043, 0.43, 4.1], "900 K": [0.0038, 0.038, 0.38, 3.7]}, "third": {"300 K": [0.0042, 0.042, 0.42, 4.2], "600 K": [0.0036, 0.036, 0.36, 3.5], "900 K": [0.003, 0.03, 0.3, 2.9]}}, "fermi_level_below_the_valence_band_top_eV": {"300 K": [-0.17, -0.11, -0.05, 0.02], "600 K": [-0.39, -0.27, -0.15, -0.03], "900 K": [-0.63, -0.45, -0.28, -0.09]}, "conductivity_mass_in_electron_masses": {"300 K": [3.8, 3.8, 3.8, 3.9], "600 K": [4.6, 4.6, 4.7, 4.8], "900 K": [5.5, 5.5, 5.5, 5.6]}, "seebeck_mass_in_electron_masses": {"300 K": [8.7, 8.7, 8.6, 8.2], "600 K": [7.1, 7.1, 7.1, 6.9], "900 K": [6.4, 6.4, 6.4, 6.3]}, "highest_power_factor_over_relaxation_time_1e10_W_per_m_K2_s": {"300 K": 24, "600 K": 34, "900 K": 40}, "doping_at_that_power_factor_per_cm3": {"300 K": 1e+21, "600 K": 1e+21, "900 K": 1e+21}, "seebeck_coefficient_at_that_power_factor_microvolt_per_K": {"300 K": 183, "600 K": 243, "900 K": 281}, "gap_of_these_bands_eV": 2.71}, "ground_state": {"method": "r²SCAN", "program": "dft", "energy_above_hull_meV_per_atom": 11, "magnetic_order": "none"}, "notes_on_the_results": {"notes": ["The bands have a gap of 2.71 eV, against a gap of 2.72 eV without spin–orbit coupling.", "Within 0.3 eV of their top, the valence bands have maxima at a point near k = (1, 0.43, −0.5) (2 valleys), at the zone-boundary point k = (1, 0, −0.5) (one valley, 0.02 eV lower), at a point near k = (0.99, 0.25, −0.5) (2 valleys, 0.14 eV lower), at a point near k = (0.19, 0.39, −0.03) (2 valleys, 0.16 eV lower) and further off at other points. Here k is in the reciprocal axes of the conventional cell. Valleys with a barrier of under 15 meV between them count as one.", "The highest power factor is sought among the dopings of 10¹⁷ to 10²¹ per cm³ that give the coefficient the carriers' own sign, and leave the Fermi level within 0.5 eV of the gap. At 300, 600 and 900 K it is still rising at one of those limits.", "The remaining notes are on the crystal's structure and ground state.", "The crystal lies 11 meV per atom above another structure of this formula, one from the Materials Project in space group P-1."]}, "run_times": {"this_property": ["r²SCAN+SOC single point with band energies, 2 runs (12 atoms, 80 k-points): 12 s (bands at 86 k-points) and 31 s (bands at 299 k-points) on 16 vCPUs (AMD EPYC).", "BoltzTraP2, band interpolation and Boltzmann transport (12 atoms, 13 bands, 349 irreducible k-points): 9 s on 4 vCPUs (AMD EPYC).", "BoltzTraP2, band interpolation and search for valleys (12 atoms, 13 bands, 349 irreducible k-points): 4 s on 4 vCPUs (AMD EPYC).", "Together these used 12 vCPU-minutes."]}}